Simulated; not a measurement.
{"formula": "SbPCl4F6", "space_group": "P4/n", "property": "relaxed structure and formation energy", "method": {"name": "r²SCAN+rVV10", "program": "dft", "known_error": "On crystals of molecules or chains in our tests, it missed measured formation enthalpies by 0.07 eV per atom and volumes by 3% on average; but in 131 F-rich crystals, r²SCAN+rVV10, mostly without a U, made every volume smaller than the measured one, by 6% on average. Its competing phases and elements may have used any of our builds. Put on one zero, their energies agreed within 0.13 meV per atom in nine of ten, but about one magnetic run in fifty ended in another state."}, "notes": ["A learned potential took the relaxation's first steps, and DFT finished it. No distortion of lower symmetry was looked for, except any that an order of spins or orbitals brings, so the crystal may be unstable against one.", "The values with spin–orbit coupling rest on a further run, with no atom moved. All the others leave it out.", "The hull is built from a list of measured and predicted phases of these elements, in the same method. Most of those were relaxed by a learned potential and then loosely by DFT, which in a few left the potential's cell as it was.", "The cohesive energy is relative to free atoms, and not to free molecules.", "A label such as F1 counts that element's sites, in the structure's order.", "Our list of phases has no other structure of this formula, so none was compared.", "In a crystal of molecules, the gap in r²SCAN+rVV10 was typically 35 to 45% narrower than by G₀W₀ in our tests."], "values": {"formation_energy_eV_per_atom": -1.893, "energy_above_hull_meV_per_atom": 136, "cohesive_energy_eV_per_atom": 3.3, "band_gap_eV": 5.25, "gap_is_direct": false, "least_direct_gap_eV": 5.29, "density_g_per_cm3": 2.98, "volume_Å3_per_atom": 18.97, "magnetic_order": "none", "formation_energy_with_spin_orbit_eV_per_atom": -1.889, "band_gap_with_spin_orbit_eV": 5.23, "least_direct_gap_with_spin_orbit_eV": 5.27, "dimensions_of_bonding": 0, "is_polar": false, "nearest_neighbours_Å": {"Sb–F": 1.88, "P–Cl": 1.95}, "neighbours": {"Sb": "6 F (1 at 1.88 and 5 at 1.90 Å) [SbF₆ octahedron]", "P": "4 Cl at 1.95 Å", "Cl": "1 P at 1.95 Å", "F1": "1 Sb at 1.88 Å", "F2": "1 Sb at 1.90 Å", "F3": "1 Sb at 1.90 Å"}, "lowest_mixture_of_other_formulas": [{"formula": "PF5", "space_group": "P6_3/mmc", "share_of_atoms": 0.5, "formation_energy_eV_per_atom": -2.827, "structure_is_from": "the Materials Project"}, {"formula": "Sb3Cl11F4", "space_group": "P2_1/c", "share_of_atoms": 0.375, "formation_energy_eV_per_atom": -1.339, "structure_is_from": "the Materials Project"}, {"formula": "SbCl5", "space_group": "P2_1/c", "share_of_atoms": 0.125, "formation_energy_eV_per_atom": -0.907, "structure_is_from": "the Materials Project"}], "energy_above_that_mixture_meV_per_atom": 136}, "structure": {"origin_choice": 2, "cell": {"a": 8.397, "c": 6.456}, "sites": [["Sb", "2c", 0.25, 0.25, 0.3445], ["P", "2a", 0.25, 0.75, 0], ["Cl", "8g", 0.0682, 0.698, 0.1741], ["F", "2c", 0.25, 0.25, 0.0527], ["F", "2c", 0.25, 0.25, 0.6385], ["F", "8g", 0.0411, 0.3358, 0.3459]], "relaxed_in": "r²SCAN+rVV10", "before_relaxation": {"source": "a measured one from the Crystallography Open Database", "space_group": "P4/n", "origin_choice": 2, "cell": {"a": 8.568, "c": 6.531}, "sites": [["Sb", "2c", 0.25, 0.25, 0.3461], ["P", "2a", 0.25, 0.75, 0], ["Cl", "8g", 0.0719, 0.7059, 0.1712], ["F", "2c", 0.25, 0.25, 0.052], ["F", "2c", 0.25, 0.25, 0.639], ["F", "8g", 0.0477, 0.3302, 0.3461]]}}, "measured": ["Measured at an unlisted temperature: a = 8.568 Å and c = 6.531 Å (Preut et al., Acta Crystallographica C, 1992; COD 2000605). The relaxed volume is 5.0% smaller. In the measured cell, the relaxed fractional coordinates put every atom within 0.08 Å of its measured place."], "notes_on_the_results": {"notes": ["Its volume ends 5% smaller than in the measured structure from which it began. The calculation leaves out thermal and zero-point expansion.", "The strongest bonds, judged by their lengths, form separate SbF₆ and PCl₄ groups, and the shortest contact between those is F–F at 2.67 Å. That joins two of one kind of part, and not parts of different kinds.", "The formation energy is relative to rhombohedral Sb, black P (measured enthalpies usually start from red P or else from white P, which lies higher), Cl₂ molecules and F₂ molecules.", "No moments survive from a start with parallel spins.", "The band gap is indirect, from Z to Γ. The least direct gap lies at Γ."]}, "run_times": {"relaxation_and_ground_state": ["r²SCAN+rVV10 single point (24 atoms, 24 k-points, spin-polarised): 18 s on 16 vCPUs (Intel Xeon).", "r²SCAN+rVV10 single point (24 atoms, 3×3×3 k-mesh): 12 s on 4 vCPUs (Intel Xeon).", "r²SCAN+rVV10 relaxation, 2 runs (24 atoms): 20 s (24 k-points, 8 steps) and 25 s (96 k-points, 2 steps) on 16 vCPUs (Intel Xeon).", "r²SCAN+rVV10 single point with band energies (24 atoms, 24 k-points, bands at 27 k-points): 12 s on 16 vCPUs (Intel Xeon).", "r²SCAN+rVV10 single point with band energies (24 atoms, 24 k-points, bands at 6 k-points): 17 s on 4 vCPUs (Intel Xeon).", "r²SCAN+rVV10+SOC single point with band energies (24 atoms, 3×3×3 k-mesh, bands at 12 k-points): 29 s on 16 vCPUs (Intel Xeon).", "Together these used 30 vCPU-minutes."]}}